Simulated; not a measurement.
{"material": "amorphous Si₇₆Al₁₈La₆ oxynitride with 38% N", "family": "silicate glasses and oxynitrides", "design": {"base": "Si", "second": "La", "second_percent": 6, "third": "Al", "third_percent": 18, "fourth": null, "fourth_percent": 0, "nitrogen": 38}, "nominal_atomic_percent": {"Al": 6.98, "La": 2.33, "N": 23.27, "O": 37.97, "Si": 29.46}, "method": "One cell of this glass, which learned potentials quenched from the melt and DFT then relaxed. One cell's values scatter about the glass's. Springs kept the hot anions from pairing. So fast a quench leaves more disorder than a real glass has, and the composition may really crystallise or unmix. VASP then calculated the cells in r²SCAN+rVV10 at one k-point, without spin. A cell counts as relaxed if no force is over 0.15 eV/Å. A learned potential proposes how the ions follow a strain or a field, and directions in which it slides are pinned. That can leave one cell's modulus a fifth too high. The moduli are Voigt's averages, an upper bound. Neighbours are counted within 1.32 times the cation's usual distance to its three nearest anions, and their means are over the cations. The mean bond length averages each kind of bond's median. The formation energy is from the elements' crystals and molecules, whose runs had their own cutoff and k-meshes, with no correction. The electrons' responses are plain r²SCAN's. The spectrum is of independent electrons on a finer mesh, with the empty bands raised by HSE06's shift. Tauc's line is fitted where α is 30,000 to 200,000 per cm, and no gap is given where it ends well below the cells' lowest transitions. The index is at 633 nm, from ε∞ in a finite field, with that spectrum's dispersion.", "check_against_measurements": {"summary": "Against measurements on dense films and bulk glasses of oxides and oxynitrides, this method's mean error, and its root-mean-square error in a change, were: density 1% low and 5% (45 cases); Young's modulus 18% low and 21% (29 cases); index 1% high and 3% (34 cases); dielectric constant κ 3% low and 37% (76 cases); Tauc gap 13% low and 23% (31 cases, and 1 with no value). Over amorphous materials of all sorts, they were 1% high and 2% for 50 bond lengths, and 1% high and 13% for 53 coordination numbers. No formation energy or thermal conductivity was compared.", "properties": {"density": {"bar": "met", "least_change_taken_as_resolved": "12%"}, "Young's modulus": {"bar": "missed, with an error in a change of 21% (23% among films), against a bar of 11% and 64% for predicting no change", "least_change_taken_as_resolved": "26%"}, "refractive index": {"bar": "missed, with an error in a change of 4.1% among films, against a bar of 3.5% and 19% for predicting no change", "least_change_taken_as_resolved": "7%"}, "dielectric constant κ": {"bar": "missed, with an error in a change of 37% (45% among films), against a bar of 15% and 90% for predicting no change", "least_change_taken_as_resolved": "57%"}, "Tauc gap": {"bar": "missed, with an error in a change of 23%, against a bar of 9% and 39% for predicting no change", "least_change_taken_as_resolved": "26%"}, "mean bond length": {"bar": "missed, with an error in a change of 2.7% among films, against a bar of 2% and 22% for predicting no change", "least_change_taken_as_resolved": "4%"}, "mean coordination number": {"bar": "missed, with an error in a change of 13% (15% among films), against a bar of 10% and 69% for predicting no change", "least_change_taken_as_resolved": "17%"}}}, "atoms_in_the_cell": {"Al": 7, "La": 2, "N": 23, "O": 37, "Si": 29}, "density_g_per_cm3": 2.893, "youngs_modulus_gpa": 121.764, "mean_coordination": 4.211, "mean_bond_length_angstrom": 1.784, "formation_energy_ev_per_atom": -2.214, "bulk_modulus_gpa": 84.708, "shear_modulus_gpa": 48.303, "failures": [], "structure_from_the_learned_potential": {"cubic_cell_side_angstrom": 10.806, "positions_angstrom": {"Al": [[0.264, 5.489, 4.067], [2.74, 0.158, 8.26], [7.511, 3.822, 1.044], [7.058, 7.048, 3.882], [7.064, 2.054, 3.546], [8.068, 8.791, 8.737], [0.157, 2.793, 4.043]], "La": [[5.319, 3.298, 6.333], [10.147, 0.429, 7.009]], "N": [[7.352, 0.194, 3.598], [9.309, 9.189, 5.004], [6.322, 9.06, 1.756], [6.786, 3.187, 10.318], [5.507, 6.552, 0.56], [4.479, 9.073, 10.292], [2.078, 9.451, 9.009], [1.988, 7.982, 0.523], [1.051, 5.861, 2.465], [2.354, 1.654, 9.27], [2.142, 3.151, 0.843], [8.825, 7.484, 7.503], [8.698, 4.514, 6.964], [6.632, 9.736, 8.189], [10.442, 7.0, 4.9], [5.835, 4.046, 1.673], [6.262, 1.835, 7.968], [9.63, 5.048, 9.17], [7.387, 8.041, 10.507], [9.861, 4.201, 4.348], [0.329, 1.598, 5.338], [8.448, 7.678, 2.738], [5.246, 0.752, 5.837]], "O": [[10.765, 1.96, 2.544], [4.434, 1.807, 0.386], [2.942, 1.262, 4.443], [6.637, 8.819, 4.496], [9.356, 9.974, 9.227], [9.903, 1.265, 0.205], [2.583, 2.62, 6.699], [3.535, 5.169, 2.17], [7.433, 3.19, 4.883], [7.802, 0.084, 6.306], [4.942, 7.842, 7.776], [8.8, 2.294, 8.666], [0.198, 2.864, 7.845], [4.389, 10.556, 8.039], [2.522, 7.492, 6.959], [3.367, 6.588, 9.228], [8.944, 9.82, 1.029], [7.098, 5.944, 8.875], [4.614, 10.396, 3.371], [7.649, 5.847, 4.971], [0.24, 8.824, 6.98], [7.511, 0.666, 10.251], [0.19, 8.418, 2.576], [9.831, 3.859, 0.774], [0.845, 7.137, 8.917], [8.066, 5.496, 0.517], [2.536, 0.027, 0.566], [4.337, 5.349, 6.963], [1.63, 3.819, 3.699], [5.295, 2.173, 3.667], [1.759, 5.478, 0.027], [8.193, 2.517, 2.072], [10.334, 6.716, 0.53], [5.618, 6.393, 3.217], [2.111, 4.24, 8.796], [1.885, 0.174, 6.76], [4.23, 4.196, 10.222]], "Si": [[3.814, 6.682, 7.635], [6.113, 9.873, 3.203], [6.927, 6.356, 10.431], [1.463, 8.283, 7.926], [1.828, 2.821, 8.147], [5.098, 5.529, 1.975], [8.954, 0.021, 10.562], [7.835, 10.046, 4.919], [5.09, 9.212, 8.623], [2.621, 4.198, 10.342], [9.861, 7.958, 6.188], [9.706, 5.32, 0.027], [7.254, 1.977, 9.274], [9.592, 3.636, 8.172], [1.934, 1.404, 5.684], [8.536, 5.884, 8.018], [6.138, 0.325, 7.195], [5.249, 3.225, 0.252], [9.832, 8.099, 3.688], [5.615, 8.286, 0.435], [4.53, 0.905, 4.371], [8.462, 4.457, 5.214], [7.96, 8.594, 1.382], [0.769, 7.267, 1.568], [9.76, 2.32, 1.422], [1.998, 6.846, 10.018], [2.801, 1.615, 0.17], [2.08, 4.459, 2.25], [2.723, 9.383, 10.604]]}}, "structure_relaxed_by_dft": {"cubic_cell_side_angstrom": 10.8, "positions_angstrom": {"Al": [[0.293, 5.473, 4.068], [2.734, 0.162, 8.269], [7.558, 3.827, 1.057], [7.054, 7.056, 3.89], [7.047, 2.044, 3.533], [8.065, 8.783, 8.713], [0.16, 2.797, 4.032]], "La": [[5.288, 3.289, 6.329], [10.122, 0.437, 6.997]], "N": [[7.349, 0.189, 3.59], [9.304, 9.18, 4.997], [6.325, 9.048, 1.755], [6.802, 3.183, 10.334], [5.502, 6.55, 0.55], [4.472, 9.075, 10.281], [2.061, 9.455, 9.019], [1.993, 7.974, 0.526], [1.06, 5.858, 2.464], [2.385, 1.665, 9.278], [2.15, 3.158, 0.852], [8.818, 7.477, 7.486], [8.723, 4.508, 6.94], [6.619, 9.722, 8.173], [10.467, 6.995, 4.897], [5.88, 4.066, 1.705], [6.245, 1.829, 7.962], [9.622, 5.04, 9.165], [7.381, 8.04, 10.489], [9.85, 4.205, 4.309], [0.311, 1.606, 5.334], [8.45, 7.671, 2.742], [5.241, 0.749, 5.827]], "O": [[10.787, 1.96, 2.531], [4.45, 1.814, 0.428], [2.925, 1.24, 4.447], [6.634, 8.811, 4.503], [9.353, 9.971, 9.207], [9.898, 1.265, 0.191], [2.571, 2.628, 6.69], [3.549, 5.163, 2.168], [7.435, 3.161, 4.876], [7.791, 0.072, 6.309], [4.929, 7.834, 7.764], [8.788, 2.285, 8.646], [0.208, 2.854, 7.87], [4.377, 10.552, 8.024], [2.497, 7.496, 6.958], [3.359, 6.572, 9.216], [8.942, 9.807, 1.017], [7.096, 5.93, 8.854], [4.602, 10.362, 3.378], [7.635, 5.83, 4.956], [0.229, 8.836, 6.982], [7.496, 0.658, 10.24], [0.201, 8.424, 2.58], [9.767, 3.859, 0.791], [0.832, 7.138, 8.921], [8.058, 5.518, 0.507], [2.538, 0.033, 0.575], [4.295, 5.347, 6.93], [1.63, 3.838, 3.718], [5.277, 2.148, 3.641], [1.751, 5.471, 0.028], [8.191, 2.48, 2.079], [10.332, 6.717, 0.538], [5.605, 6.445, 3.202], [2.141, 4.243, 8.791], [1.856, 0.199, 6.781], [4.251, 4.198, 10.255]], "Si": [[3.792, 6.683, 7.619], [6.11, 9.862, 3.198], [6.909, 6.352, 10.408], [1.447, 8.294, 7.933], [1.838, 2.821, 8.156], [5.111, 5.542, 1.975], [8.945, 0.021, 10.546], [7.831, 10.039, 4.913], [5.079, 9.208, 8.612], [2.64, 4.205, 10.346], [9.865, 7.949, 6.177], [9.696, 5.326, 0.026], [7.238, 1.981, 9.268], [9.588, 3.631, 8.168], [1.914, 1.408, 5.681], [8.537, 5.876, 7.996], [6.126, 0.32, 7.189], [5.281, 3.23, 0.297], [9.84, 8.09, 3.688], [5.612, 8.286, 0.43], [4.515, 0.888, 4.365], [8.458, 4.442, 5.194], [7.962, 8.578, 1.38], [0.778, 7.267, 1.577], [9.752, 2.303, 1.428], [1.995, 6.84, 10.015], [2.816, 1.623, 0.187], [2.087, 4.464, 2.25], [2.72, 9.381, 10.608]]}}, "run_times": ["melt and quench on the learned potential PET-MAD-S 1.6 (with VASP's single points, to correct its pressure), 6 runs (98 to 103 atoms): 5,660 to 6,297 s each on 4 vCPUs (AMD EPYC).", "r²SCAN+rVV10 relaxation in VASP, 6 runs (98 to 103 atoms): 195 to 604 s each on 16 vCPUs (AMD EPYC, Intel Xeon).", "r²SCAN response to a field in VASP, 4 runs (98 to 103 atoms): 730 to 8,375 s each on 16 vCPUs (AMD EPYC, Intel Xeon).", "r²SCAN+rVV10 force constants in VASP, 4 runs (98 to 103 atoms): 400 to 810 s each on 16 vCPUs (AMD EPYC, Intel Xeon).", "r²SCAN+rVV10 elastic constants in VASP, 6 runs (98 to 103 atoms): 556 to 825 s each on 16 vCPUs (AMD EPYC, Intel Xeon).", "HSE06 levels in VASP, 4 runs (98 to 103 atoms): 77 to 194 s each on 16 vCPUs (AMD EPYC, Intel Xeon).", "r²SCAN optical spectrum in VASP, 4 runs (98 to 103 atoms): 405 to 598 s each on 16 vCPUs (AMD EPYC, Intel Xeon)."]}